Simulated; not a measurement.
{"formula": "Rb3Ag(SeO4)2", "space_group": "P-3m1", "property": "orbital make-up of the electronic states", "method": {"name": "r²SCAN, with Löwdin's projections of the states", "program": "our DFT code", "known_error": "In our tests on 61 crystals, our DFT code and VASP agreed within 0.05 eV on a centre and 1 point on a share nine times in ten, but another choice of orbitals often changes a share by 10 to 60% of itself, and typically moves a centre by 0.1 eV, or by 0.3 for an early metal's d and 0.7 for a metal's p."}, "notes": ["Our DFT code projects the states on free atoms' orbitals, made orthogonal by Löwdin's method, and our own script averages over energy, so counts and shares are approximate.", "A shell's centre is the mean energy of the middle 80% of its filled states, over all its element's atoms, and its marks are the means around their 10% and 90% points. Its count includes its share of the bonds, so a formally empty shell has one too.", "What a shell has below the lowest energy that is counted, as in the 2s bands of N, O and F, is left out, so its count can be short.", "Energies are from the valence-band top, and states are counted down to −12 eV, or −17 for Rb 4p. A shell may have gaps between its marks, so its centre is a mean and needn't be a level. Weight in a distant band can pull a mark far out, and the centre too.", "The shares of the highest filled and the lowest empty state are means over any states that are degenerate with them. Those within 0.3 eV can differ, since a flatter band nearby can outweigh that state.", "These states are calculated without spin–orbit coupling, which would split Rb 4p and Se 4p.", "The remaining notes are on the crystal's structure and ground state.", "r²SCAN puts Cu's and Ag's filled d levels too high, so such a compound's gap is typically 0.8 to 1.5 eV too narrow, and can close."], "caution": "Some of these results are doubtful; see the notes after them.", "structure": {"cell": {"a": 6.014, "c": 7.818}, "sites": [["Rb", "1a", 0, 0, 0], ["Rb", "2d", "1/3", "2/3", 0.3335], ["Ag", "1b", 0, 0, 0.5], ["Se", "2d", "1/3", "2/3", 0.7742], ["O", "2d", "1/3", "2/3", 0.9828], ["O", "6i", 0.1843, 0.8157, 0.6986]], "relaxed_in": "r²SCAN", "starting_structure": "a calculated one from the Alexandria database"}, "values": {"filled_shells": {"Rb 4p": {"electrons_per_atom": 6.0, "centre_eV": -8.73, "lower_mark_eV": -8.9, "upper_mark_eV": -8.4}, "Ag 4d": {"electrons_per_atom": 9.9, "centre_eV": -0.96, "lower_mark_eV": -2.4, "upper_mark_eV": -0.1}, "Se 4p": {"electrons_per_atom": 1.4, "centre_eV": -5.54, "lower_mark_eV": -5.9, "upper_mark_eV": -3.7}, "O 2p": {"electrons_per_atom": 5.0, "centre_eV": -2.4, "lower_mark_eV": -6.1, "upper_mark_eV": -0.7}}, "shares_within_0.3_eV_of_the_valence_band_top_percent": {"Ag 4d": 62, "O 2p": 34, "the rest": 4}, "shares_within_0.3_eV_of_the_conduction_band_bottom_percent": {"O 2p": 22, "the rest": 78}, "shares_of_the_highest_filled_state_percent": {"Ag 4d": 59, "O 2p": 37, "Se 4p": 1, "the rest": 3}, "shares_of_the_lowest_empty_state_percent": {"O 2p": 19, "the rest": 81}}, "ground_state": {"method": "r²SCAN", "program": "our DFT code", "energy_above_hull_meV_per_atom": 14, "magnetic_order": "none"}, "notes_on_the_results": {"notes": ["The highest energy at which Rb 4p holds most of the states is −8.35 eV, and the next band begins 2.20 eV above that.", "The rest of the states lies in shells that aren't named, such as most elements' outer s, or in no orbital, as between the atoms. At the conduction-band bottom it is so large that the named shells are a poor description. Most metals' empty p shells aren't projected on, so their neighbours' counts and shares take in part of that weight."]}, "run_times": {"this_property": ["Our DFT code, r²SCAN single point with density of states (14 atoms, 100 k-points, 847-point k-mesh for the density of states): 13 s on 16 vCPUs (Intel Xeon)."]}}